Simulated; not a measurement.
{"formula": "CaSbO2I", "space_group": "P2_1/m", "property": "orbital make-up of the electronic states", "method": {"name": "r²SCAN, with Löwdin's projections of the states", "program": "our DFT code", "known_error": "In our tests on 61 crystals, our DFT code and VASP agreed within 0.05 eV on a centre and 1 point on a share nine times in ten, but another choice of orbitals often changes a share by 10 to 60% of itself, and typically moves a centre by 0.1 eV, or by 0.3 for an early metal's d and 0.7 for a metal's p."}, "notes": ["Our DFT code projects the states on free atoms' orbitals, made orthogonal by Löwdin's method, and our own script averages over energy, so counts and shares are approximate.", "A shell's centre is the mean energy of the middle 80% of its filled states, over all its element's atoms, and its marks are the means around their 10% and 90% points. Its count includes its share of the bonds, so a formally empty shell has one too.", "What a shell has below the lowest energy that is counted, as in the 2s bands of N, O and F, is left out, so its count can be short.", "Energies are from the valence-band top, and states are counted down to −12 eV, or −17 for Sb 5s. A shell may have gaps between its marks, so its centre is a mean and needn't be a level. Weight in a distant band can pull a mark far out, and the centre too.", "The shares of the highest filled and the lowest empty state are means over any states that are degenerate with them. Those within 0.3 eV can differ, since a flatter band nearby can outweigh that state.", "The rest of the states lies in shells that aren't named, such as most elements' outer s, or in no orbital, as between the atoms. Most metals' empty p shells aren't projected on, so their neighbours' counts and shares take in part of that weight.", "The empty d shell of Ca is projected on for the shares, and not for the counts.", "The d shell of Ca is wide enough to take in part of the neighbours' states, so its weight in the filled states can be too high.", "These states are calculated without spin–orbit coupling, which would split I 5p and Sb 5p.", "The remaining notes are on the crystal's structure and ground state.", "The gap in r²SCAN is typically 20 to 30% too narrow, by our tests.", "With spin–orbit coupling a gap in r²SCAN is usually too narrow, so it needn't be nearer the real one than the gap without."], "caution": "The crystal's structure or ground state is in some doubt; see the notes after the results.", "structure": {"cell": {"a": 7.303, "b": 4.116, "c": 7.626, "beta": 104.12}, "sites": [["Ca", "2e", 0.1588, 0.25, 0.4207], ["Sb", "2e", 0.1417, 0.25, 0.9054], ["O", "2e", 0.9728, 0.25, 0.0915], ["O", "2e", 0.9869, 0.25, 0.6527], ["I", "2e", 0.5607, 0.25, 0.2955]], "relaxed_in": "r²SCAN", "starting_structure": "a calculated one from the Alexandria database"}, "values": {"filled_shells": {"Sb 5s": {"electrons_per_atom": 1.6, "centre_eV": -6.7, "lower_mark_eV": -9.5, "upper_mark_eV": -0.7}, "Sb 5p": {"electrons_per_atom": 1.6, "centre_eV": -4.08, "lower_mark_eV": -6.1, "upper_mark_eV": -1.2}, "O 2p": {"electrons_per_atom": 5.1, "centre_eV": -3.58, "lower_mark_eV": -6.7, "upper_mark_eV": -2.0}, "I 5p": {"electrons_per_atom": 5.6, "centre_eV": -1.77, "lower_mark_eV": -3.2, "upper_mark_eV": -0.7}}, "shares_within_0.3_eV_of_the_valence_band_top_percent": {"I 5p": 42, "O 2p": 27, "Sb 5s": 19, "Sb 5p": 8, "Ca 3d": 2, "the rest": 2}, "shares_within_0.3_eV_of_the_conduction_band_bottom_percent": {"Sb 5p": 60, "Ca 3d": 9, "O 2p": 8, "I 5p": 2, "the rest": 21}, "shares_of_the_highest_filled_state_percent": {"I 5p": 41, "O 2p": 29, "Sb 5s": 21, "Sb 5p": 6, "Ca 3d": 2, "the rest": 2}, "shares_of_the_lowest_empty_state_percent": {"Sb 5p": 60, "Ca 3d": 10, "O 2p": 8, "I 5p": 1, "the rest": 21}}, "ground_state": {"method": "r²SCAN", "program": "our DFT code", "energy_above_hull_meV_per_atom": 14, "magnetic_order": "none"}, "notes_on_the_results": {"notes": ["The remaining notes are on the crystal's structure and ground state.", "The crystal lies 14 meV per atom above another structure of this formula, one from OQMD in space group Cmcm."]}, "run_times": {"this_property": ["Our DFT code, r²SCAN single point with density of states, 2 runs (10 atoms, 96 k-points, 896-point k-mesh for the density of states): 33 to 41 s each on 16 vCPUs (Intel Xeon).", "Of these, the runs added for the analysis of the shells (methods run: r²SCAN) used 8.8 vCPU-minutes.", "Of these, the runs added for the analysis of the band edges (methods run: r²SCAN) used 11 vCPU-minutes.", "A calculation may also rest on runs that weren't added for it."]}}